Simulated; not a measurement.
{"material": "amorphous Zr₇₂Si₂₈ oxide", "nominal_atomic_percent": {"O": 66.67, "Si": 9.33, "Zr": 24.0}, "how_its_cells_were_made": "The learned potential PET-MAD-S 1.6 cooled 6 melts of about 100 atoms (starting temperature 3600 to 4200 K) at 80 to 93 K/ps, with its pressure corrected to DFT's, to 45% of their starting temperature, and then to 300 K in a few ps. VASP, in r²SCAN+rVV10 without spin, then relaxed each glass's atoms and volume at 0 K. Springs kept the hot anions from pairing. So fast a quench leaves more disorder than a real glass has, and the composition may really crystallise or unmix.", "cell": "Number 2 of 6. One cell's values scatter about the glass's.", "atoms_in_the_cell": {"O": 68, "Si": 10, "Zr": 24}, "structure": {"method": "A learned potential's quench, last relaxed in r²SCAN+rVV10 by our DFT code.", "cubic_cell_side_angstrom": 11.19, "positions_angstrom": {"O": [[0.3, 2.16, 3.68], [9.81, 5.04, 5.81], [4.03, 2.87, 3.12], [3.76, 6.1, 2.71], [6.15, 6.99, 10.36], [7.87, 8.89, 9.67], [5.46, 9.6, 6.32], [1.12, 4.03, 8.52], [9.53, 10.97, 9.07], [7.29, 5.58, 4.53], [0.11, 6.71, 8.38], [5.02, 6.31, 5.43], [4.89, 9.27, 10.03], [3.89, 5.14, 9.39], [8.6, 5.67, 9.77], [3.09, 4.23, 0.83], [3.01, 7.13, 11.16], [8.36, 2.31, 10.02], [4.24, 3.95, 6.66], [6.15, 7.51, 1.62], [7.96, 9.5, 1.52], [1.97, 3.59, 4.94], [9.26, 1.38, 1.17], [5.51, 7.54, 7.9], [0.66, 5.09, 2.66], [8.84, 6.4, 1.38], [6.69, 10.82, 3.67], [5.52, 10.61, 1.17], [6.76, 5.32, 7.81], [2.14, 2.32, 7.05], [0.35, 5.86, 0.08], [3.01, 2.32, 9.32], [4.29, 8.43, 4.2], [3.77, 1.49, 5.35], [1.34, 11.07, 4.36], [6.99, 10.89, 8.23], [6.2, 5.02, 2.2], [5.65, 2.7, 8.57], [9.46, 4.17, 3.28], [2.89, 6.61, 7.4], [8.31, 3.84, 1.05], [7.95, 10.37, 5.91], [1.22, 5.85, 5.38], [6.19, 3.18, 4.65], [10.45, 3.55, 11.07], [1.83, 8.4, 5.64], [4.52, 2.1, 0.58], [7.77, 3.34, 6.68], [6.35, 4.28, 10.51], [2.32, 1.71, 1.74], [3.06, 8.79, 8.49], [2.6, 9.64, 1.72], [7.38, 11.09, 10.76], [2.87, 10.86, 10.4], [1.62, 7.64, 3.19], [6.8, 1.93, 2.57], [10.19, 2.59, 5.74], [10.62, 7.58, 4.72], [3.84, 0.14, 3.27], [10.68, 0.12, 6.67], [0.57, 9.78, 8.39], [7.8, 8.38, 4.2], [9.26, 10.81, 3.75], [8.48, 7.5, 6.96], [6.0, 0.96, 6.18], [9.64, 3.86, 8.19], [0.47, 1.3, 8.88], [4.08, 11.15, 8.1]], "Si": [[9.11, 2.63, 0.19], [8.02, 10.52, 9.4], [7.93, 9.99, 4.32], [3.73, 10.12, 9.28], [1.57, 2.43, 8.56], [10.91, 11.15, 8.26], [6.57, 10.71, 6.69], [3.49, 2.86, 1.59], [1.01, 7.29, 4.65], [9.35, 3.67, 6.61]], "Zr": [[5.42, 6.78, 3.34], [4.22, 1.76, 7.3], [7.42, 7.11, 8.6], [7.44, 3.77, 3.11], [6.07, 4.63, 6.04], [4.52, 3.48, 10.15], [4.32, 7.97, 6.31], [6.48, 9.02, 0.26], [0.04, 4.12, 4.38], [10.65, 0.65, 4.8], [2.34, 1.76, 3.93], [5.47, 1.28, 4.12], [10.74, 5.18, 9.5], [2.39, 4.6, 6.71], [7.64, 0.22, 1.62], [2.24, 6.13, 1.46], [7.13, 5.78, 0.55], [2.69, 9.56, 3.62], [7.51, 3.67, 8.88], [3.61, 0.02, 1.03], [10.19, 5.01, 1.44], [1.28, 8.09, 7.68], [4.16, 7.08, 9.51], [8.79, 6.9, 5.17]]}}, "density": {"method": "The volume that VASP's r²SCAN+rVV10 gave after the learned potential's quench.", "known_error": "It was 4% from the measured density (root mean square) in 45 oxide glasses and dense films.", "g_per_cm3": 4.22}, "thermal_conductivity": {"method": "Calculated by the harmonic theory of Allen and Feldman, in r²SCAN+rVV10 without spin, by our plane-wave PAW DFT code. That relaxed the cell's atoms again at its volume, to 0.003 eV/Å, and found its force constants by perturbation theory, at 500 eV and Γ. They were interpolated to 4×4×4 wavevectors, with the long-ranged forces of the Born charges. A mode's diffusivity sums its couplings to the others by the heat flux, and we gave that sum's delta function a Gaussian's standard deviation of 1.2 meV, which is four spacings of the lower half of the modes. The modes have Bose–Einstein statistics, and the structure is frozen at every temperature. Anharmonicity, the long free paths of sound waves, any electrons' heat and a film's interfaces are left out.", "known_error": "It usually reads low, and it failed its check on films. For about 55 bulk oxide glasses at room temperature, it gave a median 0.8 of the measured value, and 0.65 to 1.1 for eight in ten. About a quarter of those were measured as diffusivities, which we multiplied by our own heat capacities. For 19 oxide and nitride films the median was 0.8 too, but that range was 0.5 to 1.6, and it predicted the changes between one laboratory's films no better than assuming none. In–Zn and In–Ga–Zn oxides read 0.45 to 0.75, and no oxide of Hf or Zr could be checked. Other temperatures are nearly unchecked, and the cold values can be much lower still, as Si₃N₄'s was at 100 K.", "at_300_k_w_per_m_k": 0.803, "along_x_y_and_z_at_300_k_w_per_m_k": [0.787, 0.76, 0.862], "by_temperature_w_per_m_k": {"100 K": 0.406, "150 K": 0.563, "200 K": 0.672, "250 K": 0.748, "300 K": 0.803, "400 K": 0.873, "500 K": 0.914, "600 K": 0.939}}, "dielectric_response": {"method": "Perturbation theory in r²SCAN+rVV10 by our DFT code, on a shifted 2×2×2 mesh, with the ions' part from the harmonic modes at Γ. One soft mode can dominate that part in a cell.", "known_error": "These weren't themselves checked against measurements. In 356 oxide cells both constants were a median 2% above those of a method in VASP, whose static constant erred by about 25% against measured oxides. That one was 1.6 to 1.8 times too high for five of nine films with much La or Zr, and only 0.4 to 0.6 of the four highest measured constants, those of Nb₂O₅, SrTa₂O₆, LaLuO₃ and a bismuth borate.", "electronic_dielectric_constant": 3.65, "static_dielectric_constant": 13.7, "mean_born_charges_e": {"O": -2.24, "Si": 3.52, "Zr": 4.87}}, "run_times": ["r²SCAN+rVV10 relaxation, perturbation theory with a field and Allen–Feldman sums in our DFT code (102 atoms): 555 s on 16 vCPUs (AMD EPYC)."]}